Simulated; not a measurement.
{"formula": "Ga2O3", "space_group": "C2/m", "property": "point defect", "of": {"defect": "interstitial C"}, "method": {"name": "DD-RSH-CAM supercell at one k-point, with the atoms relaxed from where r²SCAN left them after a search in PBEsol, and corrected for its size, with r²SCAN's changes of energy in a larger supercell of 160 atoms", "program": "VASP 6.6.1, with our DFT code for the band gap and the permittivities, and pydefect 0.10.1 for the correction", "known_error": "This sort of defect wasn't checked systematically, but donors' levels deeper than 0.1 eV were 0.4 eV from measured ones on average, and anion vacancies' 0.2 eV; those tests had no larger supercell and no relaxation in the hybrid. This method failed a later check on impurities of many sorts, though it would have passed without the cases in Ge. It missed 6 of 24 measured levels, and we allowed at most a fifth. With each missed one put at a band edge, it was off by 19% of the gap on average, and a guess of mid-gap by 28%. That leaves out 82 more, which it hadn't settled or hadn't been run for. Of the 17 in hosts other than Ge it missed 3, and was off by 14%, against that guess's 25%."}, "notes": ["Charges from +4 to 0 were calculated, in a supercell of 80 atoms whose images lie 9.5 Å apart. There, at one mean-value k-point, away from Γ, VASP relaxed 43 defect structures with PBEsol, and then, with r²SCAN, the best at each charge that the defect held. A relaxation stops, often at its first step in the second functional, once it is predicted to gain under 4 meV more in the first or 8 meV in the second, and that gain is counted. One that runs out of steps may have up to 50 meV left. The size correction (after Kumagai and Oba) uses a static permittivity of 10.0 to 12.4 by axis.", "Only its likeliest places were calculated, so a lower one may have been missed. Only the nearest neighbours are listed, so longer bonds may be left out.", "In our tests on nine oxides of Zn, Cd or main-group metals, DD-RSH-CAM's gap was always wider than the measured one, by 0.7 eV on average. So this gap may be too wide, and levels may lie nearer one edge or both than is given.", "The remaining notes are on the crystal's structure and ground state.", "The gap in r²SCAN is typically 20 to 30% too narrow, by our tests."], "caution": "Some of these results are doubtful; see the notes after them.", "structure": {"cell": {"a": 12.255, "b": 3.039, "c": 5.808, "beta": 103.81}, "sites": [["Ga", "4i", 0.0905, 0, 0.2948], ["Ga", "4i", 0.3413, 0, 0.1855], ["O", "4i", 0.1642, 0, 0.6092], ["O", "4i", 0.1733, 0, 0.0635], ["O", "4i", 0.4963, 0, 0.7562]], "relaxed_in": "r²SCAN", "starting_structure": "a measured one from the Crystallography Open Database"}, "values": {"host_band_gap_eV": 5.73, "stable_charges": [4, 2, 0], "further_charges_may_be_stable": true, "transition_levels": [{"charges": "+4/+2", "above_valence_band_eV": 3.3, "below_conduction_band_eV": 2.43}, {"charges": "+2/0", "above_valence_band_eV": 4.56, "below_conduction_band_eV": 1.17}]}, "ground_state": {"method": "r²SCAN", "program": "our DFT code", "energy_above_hull_meV_per_atom": 0, "magnetic_order": "none"}, "notes_on_the_results": {"notes": ["VASP then relaxed the perfect cell and five of the defect's structures in DD-RSH-CAM, on the same lattice. The perfect cell's atoms moved by up to 0.05 Å, which gained 0.13 eV, and the defect's structures were given the same moves beforehand. The valence-band top is the perfect cell's highest level, moved by r²SCAN's step from its k-point to the true top. The gap of 5.73 eV is DD-RSH-CAM's by our DFT code on r²SCAN's structure, plus the 0.06 eV by which relaxing widened it at the cell's k-point. DD-RSH-CAM's share of exact exchange falls from 100% at short range to 26% at long range, which is the inverse of the crystal's electronic permittivity, and is half way between at 0.3 Å.", "With r²SCAN, VASP also relaxed the states that are stable or nearly so in a larger supercell, of 160 atoms whose images lie 12.2 Å apart, and corrected them likewise. That changed their energies by +0.29 eV at +4, +0.11 eV at +3, 0.00 eV at +2, +0.04 eV at +1 and −0.03 eV at 0. DD-RSH-CAM wasn't run in that cell, and its energies at those charges are given the same changes. A still larger cell might move a level by up to as much again, either way.", "As the Fermi level rises through the gap, the defect's charge goes from +4 to +2, then 0. (+4/+2) lies 3.30 eV above the valence-band top and 2.43 eV below the conduction-band bottom. It takes more than one electron at once (negative U), and there the charge +3 lies 1.31 eV higher. (+2/0) lies 4.56 eV above the valence-band top and 1.17 eV below the conduction-band bottom. It takes more than one electron at once (negative U), and there the charge +1 lies 0.63 eV higher. No negative state was found to be stable in the gap.", "Counting from the valence-band top, the study from r²SCAN's energies, in HSE06's gap of 4.2 eV, has (+4/+2) at 2.10 eV; (+2/0) at 3.23 eV. That puts (+4/+2) 2.08 eV and (+2/0) 0.95 eV below HSE06's conduction-band bottom.", "At a charge of +2, it has 2 O at 1.25 to 1.29 Å, and one O atom has moved 0.8 Å towards it. At a charge of 0, it has 1 O at 1.25 Å, and one O atom has moved 0.9 Å away from it. At a charge of +4, it has 3 O at 1.23 to 1.30 Å, and one Ga atom has moved 1.3 Å away from it.", "The defect's own relaxation in DD-RSH-CAM gained 0.26 eV at +4, 0.32 eV at +3, 0.23 eV at +2, 0.05 eV at +1 and 0.05 eV at 0.", "No run was made at a negative charge, since the search stops where PBEsol shows no level of the defect's own for more electrons, so such a state isn't ruled out.", "The functionals r²SCAN, HSE06 and DD-RSH-CAM agree that this defect can turn positive (a donor level), and that it is stable at a charge of +4, +2 and 0. A level counts here however deep it is, and needn't dope the crystal. Further charges may be stable in each. Of the levels that can be compared, (+4/+2) differs most: r²SCAN, HSE06 and DD-RSH-CAM put it 50%, 52% and 58% of the way up their gaps, and differ by 8% of the gap. These results aren't independent: each hybrid starts from r²SCAN's structures and spins and tries no other charge, and r²SCAN takes HSE06's band edges.", "Across a series of dopants between the atoms in this crystal, r²SCAN, HSE06 and DD-RSH-CAM mostly agree on the trend of the levels that all three give as values. Among 9 dopants, 30 pairs of those levels have the same charges and lie at least 5% of the gap apart in some functional, and all three put 28 of these pairs in the same order. That leaves out any level that one of them doesn't settle, on which they may agree less. On whether a dopant can turn positive, negative, both or neither anywhere in the gap, they agree for 9 of the 9 whose stable charges all three give."]}, "run_times": {"this_property": ["Our DFT code, r²SCAN DFPT permittivity and Born charges with their ground state (10 atoms, 96 k-points, further k-points of its own for the field's response): 20 s on 4 vCPUs (AMD EPYC 9R45).", "Our DFT code, RPA@r²SCAN dielectric matrix at one q-point with its ground state (10 atoms, 6 k-points, 943 empty bands, 150 eV screening cutoff): 6 s on 16 vCPUs (AMD EPYC).", "Our DFT code, DD-RSH-CAM single point (10 atoms, 72 k-points): 25 s on 16 vCPUs (AMD EPYC).", "Our DFT code, DD-RSH-CAM's screened stand-in single point with band energies (10 atoms, 72 k-points, bands at 5 k-points): 52 s on 16 vCPUs (AMD EPYC).", "Our DFT code, r²SCAN single point (10 atoms, 96 k-points): 14 s on 4 vCPUs (Intel Xeon).", "Our DFT code, HSE06 single point with band energies (10 atoms, 72 k-points, bands at 5 k-points): 32 s on 16 vCPUs (Intel Xeon).", "Our DFT code, r²SCAN single point with band energies (10 atoms, 200 k-points, bands at 4 k-points): 5 s on 4 vCPUs (Intel Xeon).", "Our DFT code, r²SCAN DFPT Γ-point phonons, permittivity and Born charges with their ground state (10 atoms, 96 k-points, further k-points of its own for the field's response): 20 s on 16 vCPUs (Intel Xeon).", "pydefect, finite-size charge corrections, 41 runs: 1 to 4 s each on 4 vCPUs (AMD EPYC), summing to 84 s.", "Its runs, timed or not, include those on the perfect crystal, and the semilocal search for the defect's structures."]}}